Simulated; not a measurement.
{"formula": "ScMn6Ge6", "space_group": "P6/mmm", "property": "surface energy and work function", "of": {"face": "(0 0 0 1)", "termination": "half a plane of Ge, with Ge at 1.30 Å beneath it as cut"}, "method": {"name": "r²SCAN on a slab", "program": "dft", "known_error": "In our r²SCAN tests on four faces of Fe and Ni, work functions were 0.25 to 1.0 eV too low, and Fe's mean surface energy matched measurement; other magnets' are untested."}, "notes": ["The slab was started in the crystal's magnetic order, and no other was tried at the face.", "The surface stress is rough: in our test on one face of a metal, it went from 0.8 to 1.9 N/m with the mesh and the thickness.", "The moments are sizes, for each element's outermost atoms, however deep those lie. Each is within a sphere whose radius is about 0.4 of its atom's shortest bond, so a change in that bond at the face changes the value by that alone.", "The cut leaves half of one plane on each side, and a face that ends in a whole plane can have very different values.", "The cut breaks 26.4 Mn–Ge (2.50 Å) and 4.4 Ge–Ge (2.61 Å) bonds per nm², for the two new faces together.", "The slab is bare and stoichiometric. A learned potential (PET-OMat) chose its cut and starting positions, from which r²SCAN relaxed it. A reconstruction may have been missed, and no other thickness was tried.", "The remaining notes are on the crystal's structure and ground state.", "r²SCAN can give a metal moments that are too large, or that the real one lacks, and can choose the wrong order."], "structure": {"cell": {"a": 5.125, "c": 8.086}, "sites": [["Sc", "1a", 0, 0, 0], ["Mn", "6i", 0.5, 0, 0.2502], ["Ge", "2c", "1/3", "2/3", 0], ["Ge", "2d", "1/3", "2/3", 0.5], ["Ge", "2e", 0, 0, 0.3388]], "relaxed_in": "r²SCAN", "starting_structure": "a measured one from the Crystallography Open Database", "slab": {"atoms": 52, "thickness_A": 16.2, "surface_cell": {"a": 5.12, "b": 8.88, "gamma": 90.0}}}, "values": {"surface_energy_J_per_m2": 1.66, "work_function_eV": 5.02, "tensile_surface_stress_averaged_over_directions_N_per_m": 1.2, "outer_atoms_move_out_from_slab_middle_A": {"Ge": 0.07}, "moment_within_spheres_of_topmost_atoms_μB": {"Mn": {"least": 2.42, "greatest": 3.19}}, "their_moment_within_spheres_in_the_crystal_μB": {"Mn": 2.42}}, "ground_state": {"method": "r²SCAN", "program": "dft", "energy_above_hull_meV_per_atom": 3, "magnetic_order": "antiferromagnetic"}, "notes_on_the_results": {"notes": ["Another cut of this face gives 1.57 J/m², as the mean of its two sides."]}, "run_times": {"this_property": ["The learned potential PET-OMat, first guess at the structure, which DFT may not use (26 atoms): 11 s on 4 vCPUs (AMD EPYC).", "The learned potential PET-OMat, screening and relaxations of candidate slabs, 3 runs (at most 96 atoms): from 53 s to 88 s (both of those: 1 face) on 16 vCPUs (AMD EPYC), summing to 3.7 min.", "r²SCAN relaxation in a fixed cell (26 atoms, 64 k-points, spin-polarised, cell with vacuum, 4 steps): 2.3 min on 4 vCPUs (Intel Xeon Platinum 8488C).", "r²SCAN relaxation in a fixed cell, 2 runs (spin-polarised, cell with vacuum): 3.0 min (52 atoms, 40 k-points, 5 steps) and 11 min (78 atoms, 24 k-points, 7 steps) on 16 vCPUs.", "r²SCAN relaxation in a fixed cell (78 atoms, 16 k-points, spin-polarised, cell with vacuum, 8 steps): 16 s on one H100 GPU.", "r²SCAN single point (26 atoms, 121 k-points, spin-polarised, cell with vacuum): 92 s on 4 vCPUs (AMD EPYC).", "r²SCAN single point, 6 runs (spin-polarised): from 28 s (26 atoms, 605 k-points) to 8.1 min (26 atoms, 561 k-points) on 16 vCPUs (AMD EPYC), summing to 23 min.", "r²SCAN single point (26 atoms, 660 k-points, spin-polarised): 9 s on one H100 GPU.", "Together these used 11 vCPU-hours and 25 s of an H100.", "These runs were for 4 cuts of its faces together."]}}